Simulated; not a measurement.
{"material": "Ni₁₃In₉ with Fe on 5 of 13 Ni sites and Pb on 2 of 9 In sites", "family": "alloyed compounds of solder joints and wire bonds", "design": {"compound": "Ni13In9", "pad_additive": "Fe", "pad_percent": 40, "solder_additive": "Pb", "solder_percent": 20}, "formula": "Ni8Fe5In7Pb2", "started_from": "a structure of the plain compound from a list of calculated crystals, which a learned potential may have relaxed", "space_group_of_that_start": "C2/m", "method": "r²SCAN, at 0 K, with the cell and atoms relaxed and without spin–orbit coupling", "check_against_measurements": {"summary": "For plain compounds the change of volume passed its check against diffraction, where differences between two missed by 1.6 percentage points (root mean square, 106 crystals), or 2.1 for those of Fe and Co (19). So did an additive's effect on it in alloys without Fe or Co, missing by 0.8 in 10 series. The heat was compared with calorimetry on 52 crystals, and on 11 additions, whose effects it missed by 3.7 kJ for each mole of atoms, against a bar of 2.5, and the energy above rivals is unchecked.", "properties": {"change of volume": {"bar": "missed, with an error in an additive's effect of 1.01 percentage points in alloys with Fe or Co, the only ones that missed, against a bar of 1 and 1.7 for predicting no change", "least_change_taken_as_resolved": "2.2 percentage points"}, "heat of reaction": {"bar": "missed, with an error in a change of 11 kJ for each mole of atoms, against a bar of 8 and 27 for predicting no change", "least_change_taken_as_resolved": "11.1 kJ/mol of atoms"}}}, "warnings": "The compound is in the lowest of the ordered structures that were tried, which isn't always the one that is known, and it may form only when hot or under pressure. Most measured compounds of Cu, Ni, Fe and Co give out more heat than is calculated, so a positive heat needn't mean that one doesn't form. The rivals are the elements and a list of binary compounds, calculated in the same way, with no solid solutions or ternary compounds. Phonons aren't tested.", "volume_change_on_forming_from_the_solid_elements_percent": -12.45, "heat_of_formation_kJ_per_mole_of_atoms": 4.88, "energy_above_its_rivals_kJ_per_mole_of_atoms": 19.46, "rivals_lowest_mixture_by_shares_of_the_atoms": {"Fe": 0.182, "Pb": 0.091, "NiFe": 0.091, "NiIn": 0.636}, "largest_move_of_an_atom_on_relaxing_angstrom": 0.36, "largest_strain_of_the_cells_shape_percent": 2.0, "passes_the_test_of_stability": false, "test_of_stability": "On relaxing, no atom moves by over 0.6 Å and the cell's shape strains by at most 12%. The crystal also lies at most 5 kJ for each mole of atoms above its rivals, or, if the compound without additives already lies above its own rivals, at most 5 kJ more than that.", "volume_cubic_angstrom_per_atom": 15.488, "density_g_per_cm3": 9.586, "structure_before_relaxing": {"cell_angstrom": [[6.7321, 0.0, 0.0], [-1.4582, 6.5723, 0.0], [-2.6429, -3.2814, 7.4177]], "symbols": ["In", "In", "In", "Pb", "In", "In", "In", "In", "Pb", "Ni", "Ni", "Fe", "Ni", "Ni", "Ni", "Fe", "Ni", "Ni", "Fe", "Fe", "Fe", "Ni"], "fractional_positions": [[0.02188, 0.75256, 0.1928], [0.55794, 0.82403, 0.38197], [0.95373, 0.71295, 0.66668], [0.44024, 0.17093, 0.1928], [0.04627, 0.28705, 0.33332], [0.5, 0.5, 0.0], [0.97812, 0.24744, 0.8072], [0.55976, 0.82907, 0.8072], [0.44206, 0.17597, 0.61803], [0.2183, 0.45364, 0.1564], [0.5, 0.5, 0.5], [0.22005, 0.45583, 0.67587], [0.70276, 0.93809, 0.1564], [0.77995, 0.54417, 0.32413], [0.23508, 0.73508, 0.5], [0.241, 0.73935, 0.98035], [0.29724, 0.06191, 0.8436], [0.759, 0.26065, 0.01965], [0.7817, 0.54636, 0.8436], [0.76492, 0.26492, 0.5], [0.0, 0.0, 0.0], [-0.0, -0.0, 0.5]]}, "structure_after_relaxing": {"cell_angstrom": [[6.7459, -0.0353, 0.0682], [-1.4947, 6.641, -0.059], [-2.5571, -3.3481, 7.6109]], "symbols": ["In", "In", "In", "Pb", "In", "In", "In", "In", "Pb", "Ni", "Ni", "Fe", "Ni", "Ni", "Ni", "Fe", "Ni", "Ni", "Fe", "Fe", "Fe", "Ni"], "fractional_positions": [[0.01707, 0.74547, 0.20679], [0.55186, 0.80533, 0.37495], [0.94236, 0.75412, 0.65256], [0.44742, 0.17651, 0.20061], [0.0408, 0.29101, 0.32295], [0.51177, 0.49655, 0.00434], [0.99496, 0.22662, 0.81181], [0.56354, 0.82423, 0.80619], [0.41861, 0.16757, 0.61426], [0.20983, 0.45497, 0.14465], [0.49951, 0.4996, 0.50933], [0.1813, 0.48416, 0.67215], [0.70282, 0.93041, 0.14897], [0.78015, 0.53333, 0.3258], [0.23454, 0.72574, 0.50309], [0.23272, 0.73228, 0.97354], [0.3198, 0.05796, 0.85998], [0.76817, 0.25689, 0.01549], [0.82544, 0.54654, 0.84107], [0.78105, 0.29475, 0.52398], [0.00027, -0.02373, 0.00152], [-0.02396, 0.01974, 0.48599]]}, "additives_sites": "One ordered arrangement, the lowest that the learned potential PET-MAD found on relaxing candidates. It also gave the starting volume.", "moments_from_a_parallel_start_bohr_magnetons": [-0.03, -0.02, -0.02, -0.02, -0.02, -0.02, -0.03, -0.02, -0.02, 0.12, 0.21, 2.87, 0.16, 0.1, 0.18, 2.9, 0.07, 0.28, 2.89, 2.93, 2.81, 0.22], "run_times": ["search of arrangements with the learned potential PET-MAD (22 atoms): 94 s on 16 vCPUs (AMD EPYC).", "r²SCAN relaxation of the cell, 2 runs (22 atoms): 3,244 to 3,568 s each on 16 vCPUs (AMD EPYC, Intel Xeon).", "r²SCAN relaxation of the cell, 2 runs (22 atoms): 1,378 to 2,722 s each on 60 vCPUs (AMD EPYC, Intel Xeon)."]}